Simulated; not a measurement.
{"property": "core-level binding energies and their shifts (XPS)", "surface": "bare CoSi₂(111), ending in a Si–Co–Si trilayer", "species": "N (nitrogen atom), adsorbed whole. It is bonded to 3 Si of the surface, in a hollow with no atom of the next layer beneath it. Within the slab 3 Co–Si bonds opened and 4 Co–Si bonds formed.", "structure_from": "r²SCAN+rVV10 in our DFT code relaxed it, after a search with a learned potential. It's the lowest structure found in which the adsorbate stays whole, and its reactions, which may lead lower, weren't searched for. In that functional it lies at -5.41 eV from the clean slab and the free adsorbate.", "series": ["Core levels after adsorption of single atoms on bare CoSi₂(111), ending in a Si–Co–Si trilayer, changing the element", "Core levels after adsorption of NHx on bare CoSi₂(111), ending in a Si–Co–Si trilayer, changing the number of H", "Core levels after adsorption of N on bare silicides and aluminides, changing the compound"], "slab": "The slab was cut from the bulk crystal, with 3 Si–Co–Si trilayers. The lowest is held at the bulk's places. Here its cell has 54 Si, 27 Co and N in all, on 1.10 nm², which makes 0.91 of the added species per nm².", "definition": "A binding energy is the energy that takes one electron out of that atom's core shell, with the other electrons relaxed and the nuclei held, as in the main line of an X-ray photoelectron spectrum (XPS). It counts from the Fermi level. For a shift from a gas, the clean face's work function is added. A shift is this line less the other, so that a positive one is a higher binding energy. Its initial-state part is the change in the depth of the shell's Kohn–Sham level without a hole, and its final-state part is the rest, which is negative where the hole is better screened. Satellites, multiplets and vibrations are left out.", "method": "Plane-wave PAW DFT in VASP 6.6.1, in r²SCAN, RPBE and PBEsol, all on that one structure, with a cutoff of 450 eV, real-space projectors, Gaussian smearing of 0.15 eV, a shifted 3×3 mesh, and the Coulomb kernel cut off across the vacuum. The PAW files are Si_GW, Co and N_GW. Each energy is the difference of two self-consistent total energies, with and without the hole (ΔSCF). The hole is spherical and has no spin, and the rest of the core is frozen. The runs have no spin. The electron goes to the Fermi level. Our own classical correction, for a charge and its mirror image with the calculated dipole, takes out the repulsion of the hole's periodic images. Charges are Bader's, from critic2, and count the hole's own. They're only a rough guide to a shift, since a hole makes its atom's basin swell, and the border between two atoms of one element moves easily. So a species' gain of Bader electrons overstates what the hole draws from the slab, most of all where its atom is bonded to the surface. A bond here is a distance within about 0.4 Å of the sum of two covalent radii.", "scale": "The calculation gives only differences, so each functional is made to match one measured line of each element, which no shift depends on: N 1s at 405.52 eV in NH3 gas (as given by Jana and Herbert, 2023); Si 2p3/2 at 107.1 eV in SiH4 gas (our estimate from the 107.3 eV that Ozaki et al., 2016 give for Si 2p, which we take for the doublet's centre); Co 2p3/2 at 778.06 eV from the Fermi level in CoTe₂ (as given by Shelke et al., 2025).", "known_errors": "Our lab check was on faces of metals, clean and with atoms or small molecules. r²SCAN missed 19 measured shifts of the substrate's own top atoms by 0.07 eV on average, or 20% of their mean size (RPBE by 0.06 eV and PBEsol by 0.06 eV), and by 0.1 at most, and had the right sign in 15 of the 15 of 0.2 eV or more. It missed 34 binding energies by 0.20 eV on average, or 0.05% (RPBE by 0.26 eV and PBEsol by 0.27 eV), and by 0.7 at most. In a change of those from one species or surface to another it missed by 0.29 eV, or 23% of the changes' mean size. That met our own marks. It had no case like this one, with such a species on this sort of substrate, so these values' errors may be larger. The scale of Co is set in a metallic crystal, and carries over to other materials less well. On such scales r²SCAN's binding energies of gases were off from measurements by -0.1 to +0.1 eV for Sn, -1.2 to -0.3 eV for Ti, -1.1 to -0.3 eV for Cr, +0.3 to +0.4 eV for Fe and +0.2 to +0.9 eV for Co (at most 0.3%), and no other element was tested. A distance between such a line and another element's has that error too, and shifts between like compounds should be surer. On the molecules by which we chose the PAW files, r²SCAN's shifts differed on average from those of all-electron PySCF, whose whole core relaxes, by 0.04 eV for N (1%; 8 molecules; 0.02 eV in the final-state part alone), 0.18 eV for Si (7%; 6 molecules; 0.11 eV in the final-state part alone) and 0.04 eV for Co (5%; 2 molecules; 0.17 eV in the final-state part alone). In tests on Al, Cu or Ru, a line moved by 0.02 eV on average and 0.07 at most with the holes twice as far apart, at the same coverage (6 holes, in PBEsol); by 0.01 eV on average and 0.02 at most with a finer k-mesh (6 holes, in PBEsol); by 0.04 eV on average and 0.14 at most with a cutoff of 600 eV and exact projectors (6 holes, in r²SCAN). At the top of a tall species the holes' distance moved one by 0.11 eV. No thicker slab of a metal was tested. No shift of a surface species from a free molecule was checked against measurements, and such a one also has the error of the face's vacuum level. The lines are for this coverage, and include the field of the species in the other cells. In three PBEsol tests outside metals, a quarter of the coverage moved a line by 0.14 to 0.37 eV, or 14 to 27% of the species' change to the vacuum level. A line also depends on its structure: bonds 0.02 Å shorter moved one molecule's Hf 4f by 0.22 eV.", "substrate": {"about": "Its own lines are of a hole in a supercell of 81 atoms of the bulk crystal, at the slab's calculated lattice. The scales' crystals have lattices of their own, so even a pure metal's line can differ a little from the one that sets its scale.", "binding_energy_eV": {"Co 2p3/2": {"r²SCAN": 778.54, "RPBE": 778.61, "PBEsol": 778.59}, "Si 2p3/2": {"r²SCAN": 99.39, "RPBE": 99.5, "PBEsol": 99.58}}, "clean_face's_work_function_eV": {"r²SCAN": 5.29, "RPBE": 5.06, "PBEsol": 5.2}, "work_function_with_the_species_in_r²SCAN_eV": 5.08}, "lines": [{"line": "N 1s", "atom": "N1", "which_is": "N, bonded to 3 Si of the surface", "atoms_like_it_with_itself": 1, "bond_lengths_ang": {"surface Si": [1.79, 1.79, 1.89]}, "height_over_the_clean_face's_outermost_heavy_atom_ang": -0.2, "binding_energy_eV": {"r²SCAN": 396.52, "RPBE": 396.59, "PBEsol": 396.82}, "shifts": [{"from": "free NH3's N bonded to 3 H", "eV": {"r²SCAN": -3.71, "RPBE": -3.87, "PBEsol": -3.5}, "initial-state_part_in_r²SCAN_eV": 1.79, "final-state_part_in_r²SCAN_eV": -5.5}], "in_r²SCAN": {"bader_charge_without_and_with_the_hole_e": [-2.17, -1.74], "species'_gain_of_bader_electrons_with_the_hole": 0.57, "correction_for_the_hole's_images_already_included_eV": 0.0}}, {"line": "Si 2p3/2", "atom": "Si2", "which_is": "surface Si bonded to 3 Co and Si, and to N of the species", "atoms_like_it_with_itself": 1, "bond_lengths_ang": {"Co": [2.27, 2.28, 2.28], "Si": [2.53], "species N": [1.89]}, "height_over_the_clean_face's_outermost_heavy_atom_ang": -1.4, "binding_energy_eV": {"r²SCAN": 99.74, "RPBE": 99.82, "PBEsol": 99.89}, "shifts": [{"from": "the substrate's own line", "eV": {"r²SCAN": 0.35, "RPBE": 0.32, "PBEsol": 0.32}, "initial-state_part_in_r²SCAN_eV": 0.22, "final-state_part_in_r²SCAN_eV": 0.13}], "in_r²SCAN": {"bader_charge_without_and_with_the_hole_e": [1.07, 0.1], "correction_for_the_hole's_images_already_included_eV": 0.0}}, {"line": "Si 2p3/2", "atom": "Si3", "which_is": "surface Si bonded to 2 Co, and to N of the species", "atoms_like_it_with_itself": 2, "bond_lengths_ang": {"Co": [2.25, 2.29], "species N": [1.79]}, "height_over_the_clean_face's_outermost_heavy_atom_ang": 0.1, "binding_energy_eV": {"r²SCAN": 99.35, "RPBE": 99.43, "PBEsol": 99.57}, "shifts": [{"from": "the substrate's own line", "eV": {"r²SCAN": -0.04, "RPBE": -0.07, "PBEsol": -0.01}, "initial-state_part_in_r²SCAN_eV": 0.12, "final-state_part_in_r²SCAN_eV": -0.16}], "in_r²SCAN": {"bader_charge_without_and_with_the_hole_e": [1.03, 0.41], "correction_for_the_hole's_images_already_included_eV": 0.0}}], "agreement_of_the_functionals": {"shifts_whose_sign_they_agree_on": 2, "shifts_whose_sign_they_disagree_on": 0, "other_shifts_within_0.1_eV_of_zero_in_one_or_more": 1, "their_mean_span": "0.16 eV, or 12% of the shifts' mean size"}, "clean_face's_top_atoms'_binding_energies_in_r²SCAN_eV": ["Si bonded to 3 Co and 3 Si, 0.0 Å deep: 98.54", "Si bonded to 4 Co and 3 Si, 1.4 Å deep: 99.23", "Si bonded to 4 Co, 2.9 Å deep: 99.33"], "structure": {"about": "In Å, with z along the outward normal. The atoms with lines are numbered, and the rest of the species and the slab's nearest atoms follow.", "cell_ang": [[11.259, 0.0, 0.0], [-5.629, 9.75, 0.0], [0.0, 0.0, 18.0]], "atoms": ["N1 0.00 0.00 0.00", "Si2 -1.29 0.74 -1.18", "Si3 -1.18 -1.31 0.33", "Si 0.55 1.67 0.33", "Co -3.10 -0.41 -0.41", "Co -1.18 0.68 -3.45", "Co -1.20 2.88 -0.41", "Co -1.17 -3.50 -0.33", "Si -3.10 1.78 0.25", "Si -1.20 2.88 -2.70", "Si -3.09 -0.40 -2.70", "Si 0.65 -2.67 -1.22", "Si -3.10 -2.57 -1.24", "Si 0.65 -0.38 -2.94", "Si 2.64 0.77 -1.22", "Si 2.91 -1.68 0.54", "Co 2.50 -1.44 -1.94"]}, "run_times": ["the ground state of a slab in VASP, in PBEsol and then RPBE and then r²SCAN (82 atoms): 1,134 s on 16 vCPUs (AMD EPYC).", "a core hole of a slab in VASP, in PBEsol and then RPBE and then r²SCAN, 3 runs (82 atoms): 1,122 to 1,261 s each on 16 vCPUs (AMD EPYC, Intel Xeon)."]}